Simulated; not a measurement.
{"formula": "Cu2CdGeTe2S2", "space_group": "C2", "property": "point defect", "of": {"defect": "Ge vacancy"}, "method": {"name": "HSE06 supercell at one k-point, with the atoms held where r²SCAN left them after a search in PBEsol, and corrected for its size", "program": "VASP 6.6.1, with our DFT code for the band gap and the permittivities, and pydefect 0.10.1 for the correction"}, "notes": ["Charges from +2 to −4 were calculated, in a supercell of 48 atoms whose images lie 10.8 Å apart. There, at one mean-value k-point, away from Γ, VASP relaxed 44 defect structures with PBEsol, and then, with r²SCAN, the best at each charge that the defect held. A relaxation stops, often at its first step in the second functional, once it is predicted to gain under 4 meV more in the first or 8 meV in the second, and that gain is counted. One that runs out of steps may have up to 50 meV left. The size correction (after Kumagai and Oba) uses a static permittivity of 12.1 to 13.6 by axis, from our DFT code's perturbation theory with r²SCAN. That functional gives this crystal a direct gap of only 0.41 eV, so the permittivity is a rough one, from a coarse k-mesh that avoids the points of high symmetry.", "The remaining notes are on the crystal's structure and ground state.", "r²SCAN puts Cu's and Ag's filled d levels too high, so such a compound's gap is typically 0.6 to 1.1 eV too narrow, and can close."], "caution": "Some of these results are doubtful; see the notes after them.", "values": {"host_band_gap_eV": 1.04, "stable_charges": null, "transition_levels": [{"charges": "+2/+1", "above_valence_band_eV": 0.36, "below_conduction_band_eV": 0.68}, {"charges": "+1/-1", "above_valence_band_eV": null, "below_conduction_band_eV": null}, {"charges": "-1/-2", "above_valence_band_eV": 0.77, "below_conduction_band_eV": 0.28}]}, "structure": {"cell": {"a": 12.505, "b": 5.831, "c": 5.839, "beta": 116.08}, "sites": [["Cu", "4c", 0.2502, 0, 0.3031], ["Cd", "2a", 0, 0.479, 0], ["Ge", "2b", 0, 0.0397, 0.5], ["Te", "4c", 0.142, 0.7794, 0.8721], ["S", "4c", 0.1306, 0.2427, 0.3984]], "relaxed_in": "r²SCAN", "starting_structure": "a calculated one from the Open Quantum Materials Database"}, "ground_state": {"method": "r²SCAN", "program": "our DFT code", "energy_above_hull_meV_per_atom": 41, "magnetic_order": "none"}, "notes_on_the_results": {"notes": ["VASP then ran HSE06 on six of the defect's structures and on the perfect cell, with the atoms held. Those are the states that were stable in r²SCAN or might become so, and the hybrid hasn't tested any other charge. The valence-band top is the perfect cell's highest level, moved by r²SCAN's step from its k-point to the true top, and the gap of 1.0 eV is HSE06's by our DFT code. These values leave out spin–orbit coupling, which narrows the ground state's gap by 0.05 eV.", "The study in r²SCAN has these doubts. The closed shell at a charge of 0 came out unstable beside a stable open one, from whose structure it wasn't started. So a lower form or spin of it may have been missed, and its energy and levels aren't settled. That charge may be the lowest in mid-gap, so the energy there isn't settled. The hybrid ran only on its structures, so a level beside a charge of 0 isn't settled here either.", "As the Fermi level rises through the gap, the defect's charge seems to go from +2 to +1, then −1, then −2. (+2/+1) lies 0.36 eV above the valence-band top and 0.68 eV below the conduction-band bottom. (+1/−1) isn't settled, and came out 0.48 eV above the valence-band top and 0.56 eV below the conduction-band bottom. It takes more than one electron at once (negative U), and there the charge 0 lies 0.30 eV higher. (−1/−2) lies 0.77 eV above the valence-band top and 0.28 eV below the conduction-band bottom.", "Counting from the valence-band top, the study from r²SCAN's energies, in the same gap, has (+2/+1) at 0.42 eV; (+1/−2) at 0.53 eV. Not all of that study's levels are settled.", "At a charge of −2, its 2 nearest S (at first 2.30 Å away) move about 0.05 Å outwards, and its 2 nearest Te (at first 2.61 Å away) move about 0.6 Å inwards, and two Te have formed a bond of 2.84 Å. At a charge of −1, with one unpaired electron and 55% of the atoms' spin on two S and three Cu, its 2 nearest S (at first 2.30 Å away) move about 0.1 Å outwards, and its 2 nearest Te (at first 2.61 Å away) move about 0.6 Å inwards, and two Te have formed a bond of 2.83 Å. At a charge of +1, with one unpaired electron and 67% of the atoms' spin on one Te and two S, one Te atom nearby moves 2.6 Å, into the empty site, and then has 2 S at 2.60 Å and 1 Te at 2.81 Å. At a charge of +2, one Te atom nearby moves 2.4 Å, into the empty site, and then has 2 S at 2.51 Å and 1 Te at 2.81 Å.", "At a charge of −2 or above, the vacancy's holes can bond the anions around it in many ways. So further starting structures brought those anions together, or moved one towards the empty site. The most promising new structures, if any, were also relaxed in r²SCAN, and count where it finds them clearly lower. A still lower one isn't ruled out. That near the conduction-band bottom, and at so high a charge, (−1/−2) may not lie in the gap at all, given the error of the correction for the cell's size.", "At a charge of +1 and +2 it has in effect become Te on Ge's site beside a vacancy of Te. No barrier to that change was calculated, so a plain vacancy may persist, with other levels. Only the nearest neighbours are listed, so longer bonds may be left out."], "on_the_method": {"known_error": "This sort of defect wasn't checked systematically, but donors' levels deeper than 0.1 eV were 0.3 eV from measured ones on average, and anion vacancies' 0.5 eV."}}, "run_times": {"this_property": ["Our DFT code, r²SCAN single point (8 atoms, 48 k-points): 9 s on 4 vCPUs (AMD EPYC).", "Our DFT code, HSE06 single point with band energies (8 atoms, 75 k-points, bands at 1 k-point): 76 s on 16 vCPUs (AMD EPYC).", "Our DFT code, r²SCAN single point with band energies (8 atoms, 5×5×5 k-mesh, bands at 4 k-points): 16 s on 4 vCPUs (AMD EPYC).", "Our DFT code, r²SCAN DFPT permittivity and Born charges with their ground state (8 atoms, 48 k-points): 2.9 min on 16 vCPUs (AMD EPYC).", "Our DFT code, r²SCAN DFPT Γ-point phonons with their ground state (8 atoms, 48 k-points): 14 min on 16 vCPUs (AMD EPYC).", "pydefect, finite-size charge corrections, 48 runs: 2 to 6 s each on 4 vCPUs, summing to 2.1 min.", "Its runs, timed or not, include those on the perfect crystal, and the semilocal search for the defect's structures."]}}